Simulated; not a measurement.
{"formula": "PtCrPaO6", "space_group": "P-31c", "property": "relaxed structure and formation energy", "method": {"name": "r²SCAN", "program": "dft", "known_error": "On compounds of Pa to Cm in our tests, with or without rVV10, it missed over 50 measured formation enthalpies by 0.07 to 0.08 eV per atom and 147 volumes by 2.2% on average. Its competing phases and elements may have used any of our builds. Put on one zero, their energies agreed within 0.13 meV per atom in nine of ten, but about one magnetic run in fifty ended in another state."}, "notes": ["A learned potential took the relaxation's first steps, and DFT finished it. No distortion of lower symmetry was looked for, except any that an order of spins or orbitals brings, so the crystal may be unstable against one.", "The values with spin–orbit coupling rest on a further run, with no atom moved and the spins started along c. All the others leave it out. With Pa to Cm we haven't tested the coupling's effect on the formation energy against measurement, and it can differ much between functionals and between programs.", "The hull is built from a list of measured and predicted phases of these elements, in the same method. Most of those were relaxed by a learned potential and then loosely by DFT, which in a few left the potential's cell as it was.", "In our tests the cohesive energies of 22 transition metals missed by 0.4 eV per atom on average, and a compound carries its elements' errors in proportion.", "In our tests the cohesive energies of Th to Cm missed by up to 1 eV per atom.", "Our list of phases has no other structure of this formula, so none was compared.", "Few compounds of Pa have been made, so a missing competing phase is likelier than usual.", "Protactinium has no stable isotope, so this crystal is radioactive.", "r²SCAN can choose the wrong magnetic order, or give one to a crystal that really has none."], "caution": "Some of these results are doubtful; see the notes after them.", "values": {"formation_energy_eV_per_atom": -2.24, "energy_above_hull_meV_per_atom": 149, "cohesive_energy_eV_per_atom": 5.86, "band_gap_eV": 1.63, "gap_is_direct": false, "least_direct_gap_eV": 1.64, "density_g_per_cm3": 9.06, "volume_Å3_per_atom": 11.69, "magnetic_order": "antiferromagnetic", "kind_of_order_is_decided_in_this_method": true, "net_moment_μB_per_formula_unit": 0.0, "formation_energy_with_spin_orbit_eV_per_atom": -2.26, "band_gap_with_spin_orbit_eV": 1.64, "dimensions_of_bonding": 3, "is_polar": false, "nearest_neighbours_Å": {"Cr–O": 2.01, "Pt–O": 2.04, "Pa–O": 2.17}, "neighbours": {"Pt": "6 O at 2.04 Å [PtO₆ octahedron, angles 84 to 92°]", "Cr": "6 O at 2.01 Å [CrO₆ octahedron, angles 86 to 94°]", "Pa": "6 O at 2.17 Å [PaO₆ octahedron, angles 85 to 95°]", "O": "1 Cr at 2.01 Å, 1 Pt at 2.04 Å and 1 Pa at 2.17 Å"}, "shortest_distances_of_other_pairs_Å": {"Pt–Pa": 3.03, "Pt–Cr": 3.75, "Cr–Pa": 3.75}, "lowest_mixture_of_other_formulas": [{"formula": "Pa2O5", "space_group": "R-3m", "share_of_atoms": 0.389, "formation_energy_eV_per_atom": -3.848, "structure_is_from": "our own calculations"}, {"formula": "CrO2", "space_group": "P4_2/mnm", "share_of_atoms": 0.25, "formation_energy_eV_per_atom": -2.185, "structure_is_from": "the Materials Project"}, {"formula": "Pt3O4", "space_group": "Pm-3n", "share_of_atoms": 0.194, "formation_energy_eV_per_atom": -0.575, "structure_is_from": "the Materials Project"}, {"formula": "PtCrO4", "space_group": "I4_1md", "share_of_atoms": 0.167, "formation_energy_eV_per_atom": -1.409, "structure_is_from": "OQMD"}], "energy_above_that_mixture_meV_per_atom": 149}, "structure": {"cell": {"a": 5.242, "c": 8.842}, "sites": [["Pt", "2c", "1/3", "2/3", 0.25], ["Cr", "2b", 0, 0, 0], ["Pa", "2d", "2/3", "1/3", 0.25], ["O", "12i", 0.0212, 0.3337, 0.122]], "relaxed_in": "r²SCAN", "before_relaxation": {"source": "a calculated one from the Alexandria database", "space_group": "P-31c", "cell": {"a": 5.296, "c": 9.042}, "sites": [["Pt", "2c", "1/3", "2/3", 0.25], ["Cr", "2b", 0, 0, 0], ["Pa", "2d", "2/3", "1/3", 0.25], ["O", "12i", 0.0186, 0.3355, 0.1232]]}}, "notes_on_the_results": {"notes": ["Through its 6 O, Pt shares edges with 3 Pa, and corners with 6 Cr. Through its 6 O, Cr shares corners with 6 Pt and 6 Pa. Through its 6 O, Pa shares edges with 3 Pt, and corners with 6 Cr.", "The formation energy is relative to fcc Pt, antiferromagnetic bcc Cr, tetragonal Pa and O₂ molecules.", "The band gap is indirect, from L to M. The least direct gap lies at M.", "Without a U, the gap in r²SCAN of a compound with moments on an open d shell can be several times too narrow."]}, "run_times": {"relaxation_and_ground_state": ["The learned potential PET-OMat, first guess at the structure, which DFT may not use (18 atoms): 8 s on 4 vCPUs (AMD EPYC).", "r²SCAN single point, 6 runs: from 7 s (18 atoms, 48 k-points, light settings) to 37 s (36 atoms, 32 k-points, spin-polarised, light settings) on 4 vCPUs, summing to 92 s.", "r²SCAN single point, 6 runs (spin-polarised): from 15 s (36 atoms, 24 k-points, light settings) to 57 s (72 atoms, 16 k-points, light settings) on 16 vCPUs (Intel Xeon), summing to 2.8 min.", "r²SCAN relaxation (18 atoms, 48 k-points, spin-polarised, 5 steps): 13 s on 16 vCPUs (Intel Xeon).", "r²SCAN single point with band energies, 2 runs (18 atoms, 245 k-points, spin-polarised): 16 s (bands at 41 k-points) and 28 s (bands at 74 k-points) on 16 vCPUs (Intel Xeon).", "r²SCAN single point with band energies (18 atoms, 48 k-points, bands at 13 k-points, spin-polarised): 17 s on 4 vCPUs (Intel Xeon).", "r²SCAN+SOC single point with band energies (18 atoms, 48 k-points, bands at 13 k-points): 18 s on 16 vCPUs (Intel Xeon).", "Together these used 73 vCPU-minutes."]}}